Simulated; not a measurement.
{"formula": "ScZr2Co3", "space_group": "P4/mmm", "property": "Bader charges", "method": {"name": "r²SCAN, with Bader's analysis of the density", "program": "our DFT code", "known_error": "In our tests on over 100 crystals, our DFT code's and VASP's mean charges of an element differed by 0.01 e in the median, and by about 0.3 e at most, in perchlorates, where our DFT code's match a calculation with all the electrons."}, "notes": ["Sites are numbered by element in the order of the structure's list, and are given only where an element's atoms differ by 0.05 e or more.", "A Bader charge is not an oxidation state: in a salt it's usually smaller, and in an alloy it also counts how the atoms share the space.", "Our own script averages the atoms' charges, and gives any maximum of the density on a bond between two like atoms of a non-metal or metalloid to those atoms.", "Electrons between the atoms, as in an electride, count as an atom's unless the density has a maximum there.", "The remaining notes are on the crystal's structure and ground state.", "r²SCAN puts the magnetic metals Cr, Fe and Co too low in energy beside many of their compounds, so one that has been made can seem unstable, most of all where that element is among its competing phases.", "r²SCAN can give a metal moments that are too large, or that the real one lacks, and can choose the wrong order."], "structure": {"cell": {"a": 3.193, "c": 9.576}, "sites": [["Sc", "1a", 0, 0, 0], ["Zr", "2g", 0, 0, 0.3305], ["Co", "1d", 0.5, 0.5, 0.5], ["Co", "2h", 0.5, 0.5, 0.1721]], "relaxed_in": "r²SCAN", "starting_structure": "a calculated one from the Alexandria database"}, "values": {"mean_charges_e": {"Sc": 1.47, "Zr": 1.36, "Co": -1.4}, "charges_of_unlike_sites_e": {"Co1": -1.3, "Co2": -1.45}, "mean_basin_volumes_Å3": {"Sc": 11.1, "Zr": 14.2, "Co": 19.4}}, "ground_state": {"method": "r²SCAN", "program": "our DFT code", "energy_above_hull_meV_per_atom": 6, "magnetic_order": "ferromagnetic"}, "notes_on_the_results": {"notes": ["The remaining notes are on the crystal's structure and ground state.", "The crystal lies 6 meV per atom above another structure of this formula, one from Alexandria in space group P-3m1."]}, "run_times": {"this_property": ["Our DFT code, r²SCAN single point with Bader charges (6 atoms, 968 k-points, spin-polarised): 59 s on 4 vCPUs (Intel Xeon)."]}}